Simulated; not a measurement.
{"material": "GaN with B on 8.33% of the cation sites, as a (0001) film at -3% biaxial strain", "series": ["GaN with 4 X on cation sites, in a cell of 48 formula units, as a film at -3% strain: the element X changes", "Wurtzites with 4 B on cation sites, in a cell of 48 formula units, as a film at -3% strain: the host changes", "GaN with n B on cation sites, in a cell of 48 formula units, as a film at -3% strain: the number n changes", "GaN with 4 B on cation sites, in a cell of 48 formula units, as a film: the strain changes"], "method": "Plane-wave PAW DFT in our DFT code, with static nuclei, in a neutral periodic cell of 48 formula units, Ga44B4N48. Structures were searched with the learned potential PET-MAD, which also proposed the steps, and relaxed on r²SCAN+rVV10's forces at the k-point (¼, ¼, ¼). Values in r²SCAN, PBEsol and LDA are each relaxed again in that functional, on its own lattice, and HSE06's are single points on the r²SCAN+rVV10 structures. Energies, gaps and charges are taken on four k-points that include Γ, after a search for lower electronic states, which also tries spin in the main method, and in the others if the gap is narrow. A gap is between the last filled and the first empty level there, a defect's included. The smooth cutoff is centred at 570 eV, or 510 eV in HSE06. The film is a bulk cell with no surfaces, whose plane is held at this strain from the same composition's stress-free wurtzite phase (positive is tensile). Its height is free. The cations are in one fixed quasi-random arrangement. Coordinations are Hoppe's effective ones, with their weighted bond lengths. The dopants' and vacancies' sites aren't searched again in the reversed state, so it can differ in energy. Uniform reversal is a climbing elastic band on which the columns of atoms along c are held in step. The atoms are otherwise free. A barrier is its top over the starting state. That top wasn't tested for a second unstable direction, so a lower way may lie beside it. The polarisation is half the charge that a reversal moves along c, by Berry phases. Those phases, and the images' and the reversed state's energies, are at (¼, ¼, ¼). The steepest slope is the field along c at which the band's own path would run downhill throughout. Nothing is relaxed in a field, so it only estimates the intrinsic coercive field. Real films switch by nuclei and moving walls, at lower fields. The free path holds no atoms, and its barrier depends on the cell's size. It was searched with PET-MAD, on which its way between the saddles rests. The other methods have only the saddle that is highest in the main one.", "known_errors": ["The checks against measurements give mean differences, for r²SCAN+rVV10 unless another method is named. Our marks were set beforehand. A value's is in brackets, and changes between compositions or stresses have to be within 50% of their size, with 80% going the right way.", "The polarisation, against the remanent one of AlScN, AlBN, AlYN, AlGdN, GaScN and ZnMgO films: 7% off on 15 values (mark 10%); the changes are 37% off; 6 of 6 go the right way. This met our marks.", "The steepest slope of a uniform reversal's energy against its polarisation, in stress-free cells, against alloy films' coercive fields: 4.0 times as large on 9 values (mark 50%). This missed our marks. In clamped AlScN it's 6 times. Films switch by nuclei and moving walls.", "That slope's relative changes, against those of coercive fields: the changes are 39% off; 12 of 14 go the right way. This met our marks.", "Barriers have no measured values. Other dopants weren't checked, nor the effects of vacancies.", "VASP's r²SCAN+rVV10 differs by 1% on 6 barriers (of 228 meV per formula unit on average).", "In undoped crystals, on 24 barriers (of 409 meV per formula unit on average), the differences from the RPA are 3% for r²SCAN+rVV10, 4% for r²SCAN, 8% for PBEsol, 4% for LDA and 2% for HSE06.", "The free path is searched twice, the second time harder, and the lower sound one is kept. ", "Our DFT code warns that the Berry phases' mesh is coarse, but 2×2×4 k-points changed 7 polarisations by 0.2% at most.", "Another quasi-random arrangement of the dopants changed 12 uniform barriers by 4% on average, and 19 meV per formula unit at most."], "starting_state": {"r²SCAN+rVV10": {"a_A": 3.031, "c_A": 5.171, "c_over_a": 1.706, "mean_u": 0.3697, "least_and_most_buckling_of_a_column_A": [0.61, 0.8], "volume_per_cation_site_A3": 20.57, "by_element": {"Ga": {"coordination": 4.0, "bond_A": 1.91, "bader_charge_e": 1.67}, "B": {"coordination": 3.8, "bond_A": 1.615, "bader_charge_e": 2.23}, "N": {"coordination": 3.7, "bond_A": 1.859, "bader_charge_e": -1.72}}, "mean_stress_in_the_plane_GPa": -15.9}, "gap_eV": {"r²SCAN+rVV10": 2.64, "HSE06": 3.58}}, "uniform_reversal": {"by the layered hexagonal structure": {"motion": "Each buckled layer flattens, and buckles the other way.", "barrier_meV_per_formula_unit": {"r²SCAN+rVV10": 567.5, "r²SCAN": 532.6, "PBEsol": 540.7, "LDA": 582.1, "HSE06": 530.4}, "polarisation_uC_per_cm2": {"r²SCAN+rVV10": 150.8, "r²SCAN": 149.6, "PBEsol": 150.6, "LDA": 154.0}, "steepest_slope_as_a_field_there_and_back_MV_per_cm": {"r²SCAN+rVV10": [56.8, 56.4], "r²SCAN": [54.1, 53.9], "PBEsol": [56.3, 57.2], "LDA": [62.0, 63.1]}, "reversed_state's_energy_meV_per_formula_unit": {"r²SCAN+rVV10": -0.2, "r²SCAN": -0.3, "PBEsol": -0.1, "LDA": -0.1}, "r²SCAN+rVV10": {"anions'_mean_travel_against_the_cations_A": 1.346, "effective_charge_of_an_anion_over_that_travel_e": -2.88, "images": {"charge_switched_uC_per_cm2": [0.0, 5.5, 22.2, 44.2, 67.6, 91.2, 115.2, 139.6, 152.1, 192.0, 223.9, 252.4, 278.1, 296.0, 301.6], "energy_meV_per_formula_unit": [0.0, 39.0, 156.8, 299.2, 426.1, 515.8, 560.3, 568.8, 568.5, 551.7, 466.2, 327.2, 163.9, 38.0, -0.2], "largest_force_left_eV_per_A": 0.05}}, "top": {"r²SCAN+rVV10": {"a_A": 3.031, "c_A": 5.963, "c_over_a": 1.967, "mean_u": 0.4893, "least_and_most_buckling_of_a_column_A": [0.04, 0.1], "volume_per_cation_site_A3": 23.73, "by_element": {"Ga": {"coordination": 3.2, "bond_A": 1.846, "bader_charge_e": 1.66}, "B": {"coordination": 3.0, "bond_A": 1.459, "bader_charge_e": 2.29}, "N": {"coordination": 2.7, "bond_A": 1.757, "bader_charge_e": -1.71}}, "mean_stress_in_the_plane_GPa": -15.7}, "gap_eV": {"r²SCAN+rVV10": 2.18, "HSE06": 3.03}}}}, "lowest_free_path_found": {"search": "PET-MAD relaxed 10 paths, towards 1 reversed state. The one that was kept, by its r²SCAN+rVV10 top, began as the route by the layered hexagonal structure, taken by single columns. It has 23 high summits in PET-MAD, of which r²SCAN+rVV10 refined 1.", "barrier_meV_per_formula_unit": {"r²SCAN+rVV10": 129.6, "r²SCAN": 121.3, "PBEsol": 124.2, "LDA": 134.3, "HSE06": 118.8}, "r²SCAN+rVV10": {"barrier_eV_per_cell": 6.22, "barrier_over_the_lowest_uniform_one": 0.23, "columns_at_the_top": {"under a fifth of the way": 10, "on their way": 2, "over four fifths of the way": 12}}, "top": {"r²SCAN+rVV10": {"a_A": 3.031, "c_A": 5.319, "c_over_a": 1.755, "mean_u": 0.514, "least_and_most_buckling_of_a_column_A": [-0.84, 0.85], "volume_per_cation_site_A3": 21.16, "by_element": {"Ga": {"coordination": 3.9, "bond_A": 1.903, "bader_charge_e": 1.68}, "B": {"coordination": 3.6, "bond_A": 1.574, "bader_charge_e": 2.27}, "N": {"coordination": 3.5, "bond_A": 1.836, "bader_charge_e": -1.73}}, "mean_stress_in_the_plane_GPa": -16.8}, "gap_eV": {"r²SCAN+rVV10": 2.46, "HSE06": 3.37}}}, "changes": {"from": "GaN with B on 8.33% of the cation sites, as a (0001) film at 0% biaxial strain", "the barrier to uniform reversal by the layered hexagonal structure, in meV per formula unit": {"r²SCAN+rVV10": 82.4, "r²SCAN": 62.0, "PBEsol": 71.6, "LDA": 84.3, "HSE06": 53.6, "methods_agree_on_the_sign": "yes"}, "the barrier on the lowest free path found, in meV per formula unit": {"r²SCAN+rVV10": 12.2, "r²SCAN": 11.1, "PBEsol": 13.6, "LDA": 15.1, "HSE06": 11.8, "methods_agree_on_the_sign": "yes"}, "the polarisation that reverses by the layered hexagonal structure, in μC/cm²": {"r²SCAN+rVV10": 12.5, "r²SCAN": 12.0, "PBEsol": 12.7, "LDA": 13.2, "methods_agree_on_the_sign": "yes"}}, "r²SCAN+rVV10_structure_at_the_top_by_the_layered_hexagonal_structure": {"cell_A": [[9.094, 0.0, 0.0], [0.0, 10.501, 0.0], [0.0, 0.0, 11.926]], "fractional_positions": {"Ga": "0.0012 0.0023 0.9546; 0.1686 0.2483 0.9665; 0.9886 0.1735 0.2232; 0.1650 0.4155 0.2551; 0.0178 0.9939 0.4792; 0.1841 0.2447 0.4704; 0.0123 0.1618 0.6765; 0.1951 0.4196 0.6970; 0.9915 0.5008 0.9597; 0.1441 0.7454 0.0395; 0.9855 0.6630 0.2673; 0.1586 0.9209 0.2240; 0.0147 0.4999 0.4838; 0.1867 0.7478 0.4571; 0.0098 0.6698 0.7069; 0.1714 0.9162 0.7517; 0.3389 0.9981 0.0331; 0.5126 0.2514 0.9899; 0.3357 0.1634 0.2419; 0.5052 0.4320 0.2505; 0.4918 0.2485 0.4448; 0.3434 0.1755 0.7231; 0.3366 0.4912 0.0262; 0.5044 0.7501 0.9901; 0.3420 0.6679 0.2080; 0.5048 0.9142 0.2553; 0.4942 0.7409 0.4430; 0.3416 0.6565 0.7601; 0.4860 0.9166 0.7079; 0.6629 0.0040 0.9421; 0.8370 0.2489 0.8820; 0.6764 0.1744 0.2154; 0.8260 0.4295 0.2017; 0.6527 0.9999 0.4847; 0.8362 0.2540 0.4897; 0.6551 0.1780 0.6827; 0.8345 0.4247 0.6928; 0.6574 0.5001 0.9230; 0.8238 0.7474 0.9420; 0.8245 0.9082 0.2429; 0.6450 0.4928 0.4978; 0.8345 0.7444 0.4944; 0.6447 0.6667 0.6773; 0.8325 0.9183 0.6719", "B": "0.3381 0.9927 0.4498; 0.4979 0.4173 0.7087; 0.3336 0.4964 0.4420; 0.6674 0.6682 0.2386", "N": "0.9891 0.0035 0.2523; 0.1611 0.2432 0.2643; 0.0050 0.1680 0.4880; 0.1998 0.4231 0.4553; 0.0201 0.9859 0.6710; 0.1834 0.2517 0.6619; 0.0156 0.1645 0.9010; 0.1596 0.4177 0.9874; 0.9884 0.4897 0.2686; 0.1556 0.7456 0.2134; 0.0071 0.6732 0.4481; 0.2014 0.9211 0.4508; 0.0225 0.5033 0.6643; 0.1666 0.7434 0.7728; 0.9676 0.6604 0.0157; 0.1558 0.9198 0.0145; 0.3385 0.9938 0.2016; 0.5070 0.2567 0.2431; 0.3389 0.1309 0.4432; 0.4743 0.4263 0.4320; 0.3390 0.0109 0.7686; 0.4930 0.2828 0.6808; 0.3368 0.1724 0.0118; 0.5226 0.4214 0.0097; 0.3281 0.4936 0.2024; 0.5250 0.7368 0.2489; 0.3336 0.6336 0.4374; 0.4759 0.9202 0.4389; 0.3679 0.4815 0.7587; 0.4671 0.7509 0.6739; 0.3318 0.6701 0.0215; 0.5187 0.9189 0.0139; 0.6691 0.0106 0.2509; 0.8344 0.2601 0.1550; 0.6625 0.1748 0.4853; 0.8313 0.4244 0.5036; 0.6510 0.0017 0.6655; 0.8389 0.2465 0.7059; 0.6535 0.1714 0.9022; 0.8367 0.4293 0.8806; 0.6674 0.5318 0.2262; 0.8037 0.7379 0.2442; 0.6571 0.6668 0.5000; 0.8339 0.9184 0.4876; 0.6340 0.4871 0.6840; 0.8319 0.7413 0.6819; 0.6465 0.6734 0.9023; 0.8341 0.9180 0.9168"}}, "run_times": ["one route's r²SCAN+rVV10 relaxations and elastic bands in our DFT code, with starts and steps from PET-MAD (96 atoms): 2,101 s on 8 vCPUs (AMD EPYC).", "a search for paths with PET-MAD, and its r²SCAN+rVV10 saddles in our DFT code, 2 runs (96 atoms): 1,929 to 3,925 s each on 16 vCPUs (Intel Xeon).", "r²SCAN+rVV10 single points in our DFT code, with a search for lower electronic states and Bader charges (96 atoms): 337 s on 8 vCPUs (AMD EPYC).", "the phases, bands and saddle relaxed again in r²SCAN, in our DFT code, with steps from PET-MAD (96 atoms): 1,916 s on 8 vCPUs (AMD EPYC).", "r²SCAN single points in our DFT code, with a search for lower electronic states (96 atoms): 109 s on 8 vCPUs (Intel Xeon).", "the phases, bands and saddle relaxed again in PBEsol, in our DFT code, with steps from PET-MAD (96 atoms): 713 s on 8 vCPUs (AMD EPYC).", "PBEsol single points in our DFT code, with a search for lower electronic states (96 atoms): 93 s on 8 vCPUs (Intel Xeon).", "the phases, bands and saddle relaxed again in LDA, in our DFT code, with steps from PET-MAD (96 atoms): 699 s on 8 vCPUs (Intel Xeon).", "LDA single points in our DFT code, with a search for lower electronic states (96 atoms): 66 s on 8 vCPUs (AMD EPYC).", "HSE06 single points in our DFT code, with a search for lower electronic states (96 atoms): 964 s on 16 vCPUs (AMD EPYC).", "r²SCAN+rVV10 single points in our DFT code, with a search for lower electronic states and Berry phases (96 atoms): 200 s on 8 vCPUs (AMD EPYC).", "r²SCAN single points in our DFT code, with a search for lower electronic states and Berry phases (96 atoms): 438 s on 8 vCPUs (Intel Xeon).", "PBEsol single points in our DFT code, with a search for lower electronic states and Berry phases (96 atoms): 225 s on 8 vCPUs (Intel Xeon).", "LDA single points in our DFT code, with a search for lower electronic states and Berry phases (96 atoms): 249 s on 8 vCPUs (Intel Xeon)."]}